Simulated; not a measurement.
{"formula": "Ba3Cu", "space_group": "P4/mmm", "property": "optical response and colour of a metal", "method": {"name": "r²SCAN", "program": "dft", "known_error": "In our tests on 21 metals, its reflectance near 633 nm missed the measured one by 4 percentage points in the median, but by 19 to 28 in copper, TiN and AuAl₂, and in an earlier test by 38 in VN."}, "notes": ["The spectrum is that of independent particles, without local fields or spin–orbit coupling. The free electrons' damping isn't calculated, but taken as 0.1 eV. The transitions between bands are smeared by 0.1 eV, and their lifetimes, which would smooth peaks and dips, are left out.", "A reflectance is a flat surface's at normal incidence, and the colour is that of its mirror reflection in daylight. They and ε are means over polarisations. The film is free-standing and has that mean ε, and the sunlight is AM1.5G. The sphere is far smaller than the wavelength, and a value for a range is a mean over photon energy. The dip is the lowest clear local minimum from 390 to 750 nm, and its place is only rough.", "r²SCAN puts the filled d bands of Cu too high, so any transitions from them begin too low, in a true metal by some tenths of an eV. These are the figures of the magnetic order that is given, and can change much with that order. The plasma energy and colour can be far off if the moments are false.", "The lowest plasmon is taken as the first energy at which ε₁ rises through zero with an ε₂ under 2, or under 5 if that zero is sharp. The strongest peak of energy loss can lie far higher."], "caution": "The crystal's structure or ground state is in some doubt; see the notes after the results.", "values": {"unscreened_plasma_energy_of_free_electrons_eV": 2.71, "least_unscreened_plasma_energy_over_polarisations_eV": 2.29, "polarisation_of_plasmon_and_onset": "across c", "lowest_plasmon_eV": 7.33, "interband_onset_eV": null, "reflectance_percent": {"450 nm": 44, "550 nm": 49, "633 nm": 53, "650 nm": 53}, "permittivity_at_633_nm": {"ε1": -4.1, "ε2": 11}, "dip_in_reflectance": {"wavelength_nm": 740, "reflectance_percent": 49}, "interband_ε2": {"0.5 eV": 43, "0.75 eV": 26, "1 eV": 21, "1.25 eV": 17, "1.5 eV": 12, "2 eV": 10, "3 eV": 5.5, "5 eV": 3.0}, "plasmonic_quality_−ε1/ε2_at_633_nm": 0.38, "colour_CIELAB": {"L*": 75, "a*": 4, "b*": 6, "C*": 7}, "sunlight_absorbed_by_an_opaque_piece_percent": 47, "daylight_through_a_10_nm_film_percent": 47, "width_of_hyperbolic_range_eV": 0.0, "absorption_of_a_small_sphere_in_water_um2_per_um3": {"400 to 700 nm": 36, "700 to 1350 nm": 9.9}, "mean_interband_ε2_from_800_to_2500_nm": 22}, "structure": {"cell": {"a": 4.077, "c": 11.147}, "sites": [["Ba", "1a", 0, 0, 0], ["Ba", "2h", 0.5, 0.5, 0.3343], ["Cu", "1b", 0, 0, 0.5]], "relaxed_in": "r²SCAN", "starting_structure": "a calculated one from the Alexandria database"}, "ground_state": {"method": "r²SCAN", "program": "dft", "energy_above_hull_meV_per_atom": 69, "magnetic_order": "ferromagnetic", "kind_of_order_is_decided_in_this_method": false}, "notes_on_the_results": {"notes": ["The free electrons' plasma energy is 2.71 eV (2.9 across c and 2.3 along c). The plasmon is given for light polarised across c, where the crystal conducts best. With the transitions between bands, the lowest plasmon lies at 7.33 eV, where that polarisation's ε₁ rises through zero and ε₂, with the free electrons' part, is 0.56. By axis, the lowest plasmons are: 7.33 eV across c and 7.39 eV (a zero at 2.47 eV is too damped) along c.", "For light polarised across c, the ε₂ of the transitions between bands is already over 1 at 0.3 eV, the lowest energy that is looked at, so no onset is given. A clear window, in which it stays under 1 just above the plasmon, is looked for only where the plasmon lies under 5 eV.", "The absorption of a small sphere of it in water has no strong, clear peak between 0.5 and 5 eV, but rises to 117 μm² per μm³ by 5 eV. The sphere's plasmon needs ε₁ near −3.5 and a small ε₂.", "From 2.47 eV to 2.73 eV, ε₁ is negative for one polarisation and positive for another. But to count as hyperbolic it has to be larger in size than ε₂ in both, and no such range is 0.05 eV wide. Within that stretch it comes nearest at 2.60 eV, where ε is −3.4 + 6.6i across c and 1.4 + 6.0i along c.", "The remaining notes are on the crystal's structure and ground state.", "Another structure of this formula, one from Alexandria in space group Cmcm, lies 13 meV per atom below the crystal.", "DFT often gives a metal weak moments that the real one lacks, so this one's may not be real."]}, "run_times": {"this_property": ["r²SCAN single point with independent-particle optics (4 atoms, 1,152 k-points, 91 bands, k·p interpolation between the k-points, spin-polarised): 3.8 min on 4 vCPUs (Intel Xeon)."]}}